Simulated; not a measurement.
{"formula": "Ta3Nb4Pd", "space_group": "Pmmm", "property": "plasma frequency and Fermi velocity", "method": {"name": "r²SCAN", "program": "The DFT code and BoltzTraP2 26.3.1", "known_error": "In our tests on 28 metals, its plasma frequencies missed the measured ones by 13% in the median and were mostly too high, most of all in the magnets Fe and FeSn, at 1.7 and 2.6 times the measured."}, "notes": ["BoltzTraP2 interpolated the bands from 12299 irreducible k-points. The sums over the Fermi surface are at 300 K, without spin–orbit coupling. The plasma frequency is Drude's, unscreened. All electrons are taken to have one mean free path λ, which isn't calculated. Correlations that make electrons heavier are left out."], "structure": {"cell": {"a": 3.316, "b": 4.693, "c": 9.048}, "sites": [["Ta", "1a", 0, 0, 0], ["Ta", "2r", 0, 0.5, 0.2528], ["Nb", "1f", 0.5, 0.5, 0], ["Nb", "1h", 0.5, 0.5, 0.5], ["Nb", "2s", 0.5, 0, 0.2531], ["Pd", "1c", 0, 0, 0.5]], "relaxed_in": "r²SCAN", "starting_structure": "a calculated one from the Alexandria database"}, "values": {"plasma_frequency_eV": 5.16, "rms_fermi_velocity_1e5_m_per_s": 4.5, "resistivity_times_mean_free_path_1e-16_ohm_m2": 9.01, "lowest_plasma_frequency_eV": 4.52, "highest_plasma_frequency_eV": 5.9, "resistivity_times_mean_free_path_along_best_axis_1e-16_ohm_m2": 6.94, "resistivity_times_mean_free_path_along_worst_axis_1e-16_ohm_m2": 11.8}, "ground_state": {"method": "r²SCAN", "program": "dft", "energy_above_hull_meV_per_atom": 58, "magnetic_order": "none"}, "notes_on_the_results": {"notes": ["The plasma frequency is 5.90 eV along a, 4.96 along b and 4.52 along c, with a root mean square of 5.16. On their own k-mesh, these sums have 0.89 states per eV and atom at the Fermi level.", "The resistivity times λ is 6.94 × 10⁻¹⁶ Ω m² along a, 9.64 along b and 11.8 along c, with a harmonic mean of 9.01."]}, "run_times": {"this_property": ["r²SCAN single point with band energies (8 atoms, 324 k-points, bands at 108 k-points): 32 s on 4 vCPUs (AMD EPYC).", "r²SCAN single point with band energies, 22 runs (8 atoms, 324 k-points): from 6 s (bands at 249 k-points) to 42 s (bands at 1,148 k-points) on 16 vCPUs, summing to 7.8 min.", "BoltzTraP2, band interpolation and Boltzmann transport, 4 runs (8 atoms, 9 bands): from 5 s (108 irreducible k-points) to 17 s (1,690 irreducible k-points) on 4 vCPUs (AMD EPYC), summing to 33 s.", "BoltzTraP2, band interpolation and Boltzmann transport, 2 runs (8 atoms, 9 bands): 73 s (4,592 irreducible k-points) and 9.4 min (12,299 irreducible k-points) on 32 vCPUs (AMD EPYC).", "Together these used 7.8 vCPU-hours."]}}